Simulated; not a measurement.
{"formula": "Rb2GeSi3O9", "space_group": "P6_3/m", "property": "electronic permittivity and Born charges", "method": {"name": "HSE06 perturbation theory, with the ions held, on the structure from r²SCAN", "program": "dft", "known_error": "In our tests of HSE06 on 19 crystals without moments, the electronic permittivity was typically 2% from the measured one, and at worst 35% too low."}, "notes": ["The indices and the reflectance, at normal incidence, hold well below the gap and above the vibrations, and the polarisability is by Clausius and Mossotti's relation. A single permittivity is a mean over directions, and the single index and the reflectance follow from the mean electronic permittivity. The principal indices are listed lowest first, and the birefringence is their spread.", "Tensors have x along a and y in the plane of a and b, and a Born tensor is that of the atom at its site's listed position, with a row for each direction of the field. An element's sites are numbered in the structure's order.", "The structure's stability wasn't tested in HSE06.", "The remaining notes are on the crystal's structure and ground state.", "The gap in r²SCAN is typically 20 to 30% too narrow, by our tests."], "values": {"electronic_permittivity": 2.67, "refractive_index": 1.64, "principal_refractive_indices": [1.631, 1.631, 1.643], "birefringence": 0.012, "reflectance_below_the_gap": 0.058, "electronic_polarisability_Å3_per_formula_unit": 16.8, "electronic_permittivity_tensor": [[2.66, 0, 0], [0, 2.66, 0], [0, 0, 2.7]], "born_charges_e": [{"site": "Rb", "mean": 1.28, "tensor": [[1.35, 0.01, 0], [-0.01, 1.35, 0], [0, 0, 1.13]]}, {"site": "Ge", "mean": 4.3, "tensor": [[4.08, -0.28, 0], [0.28, 4.08, 0], [0, 0, 4.74]]}, {"site": "Si", "mean": 3.24, "tensor": [[3.32, 0.53, 0], [0.25, 3.13, 0], [0, 0, 3.26]]}, {"site": "O1", "mean": -1.82, "tensor": [[-1.57, -0.5, 0], [-0.41, -2.68, 0], [0, 0, -1.22]]}, {"site": "O2", "mean": -1.85, "tensor": [[-1.79, 0.35, -0.64], [0.36, -1.57, 0.41], [-0.54, 0.27, -2.19]]}]}, "structure": {"cell": {"a": 6.828, "c": 9.753}, "sites": [["Rb", "4f", "1/3", "2/3", 0.0595], ["Ge", "2b", 0, 0, 0], ["Si", "6h", 0.3728, 0.1392, 0.25], ["O", "6h", 0.4988, 0.4175, 0.25], ["O", "12i", 0.034, 0.7919, 0.6092]], "relaxed_in": "r²SCAN", "starting_structure": "a calculated one from the Materials Cloud three-dimensional crystals database, as copied in the data set Massive Atomic Diversity"}, "ground_state": {"method": "r²SCAN", "program": "dft", "energy_above_hull_meV_per_atom": 0, "magnetic_order": "none"}, "run_times": {"this_property": ["HSE06 single point (30 atoms, 18 k-points): 14 s on 16 vCPUs (AMD EPYC).", "HSE06 DFPT permittivity and Born charges with their ground state (30 atoms, 18 k-points, further k-points of its own for the field's response): 65 s on 32 vCPUs (AMD EPYC).", "Together these used 38 vCPU-minutes."]}}